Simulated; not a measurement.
{"formula": "CuTiPSe5", "space_group": "P-1", "property": "point defect", "of": {"defect": "interstitial H"}, "method": {"name": "DD-RSH-CAM supercell at one k-point, with the atoms held where r²SCAN+rVV10 left them after a search in PBEsol, and corrected for its size", "program": "Our DFT code for the hybrid's energies, with VASP 6.6.1 for the search and the defect's orbitals, our DFT code for the band gap and the permittivities, and pydefect 0.10.1 for the correction", "known_error": "This sort of defect wasn't checked systematically, but donors' levels deeper than 0.1 eV were 0.4 eV from measured ones on average, and anion vacancies' 0.2 eV. Those checks against measurement, and any on this hybrid's levels in the notes, took its energies from VASP, and weren't repeated with our DFT code's, which are used here."}, "notes": ["Charges from +1 to −1 were calculated, in a supercell of 96 atoms whose images lie 11.4 Å apart. There, at one mean-value k-point, away from Γ, VASP relaxed eleven defect structures with PBEsol, and then, with r²SCAN+rVV10, the best at each charge that the defect held. A relaxation stops, often at its first step in the second functional, once it is predicted to gain under 4 meV more in the first or 8 meV in the second, and that gain is counted. One that runs out of steps may have up to 50 meV left. The size correction (after Kumagai and Oba) uses a static permittivity of 6.7 to 19.0 by axis, from our DFT code's perturbation theory with r²SCAN. That functional gives this crystal a direct gap of only 0.40 eV, so the permittivity is a rough one, from a coarse k-mesh that avoids the points of high symmetry.", "Only its likeliest places were calculated, so a lower one may have been missed. Only the nearest neighbours are listed, so longer bonds may be left out.", "The remaining notes are on the crystal's structure and ground state.", "r²SCAN+rVV10 puts Cu's and Ag's filled d levels too high, so such a compound's gap is typically 0.6 to 1.1 eV too narrow, and can close."], "caution": "Some of these results are doubtful; see the notes after them.", "values": {"host_band_gap_eV": 1.15, "stable_charges": [1, 0], "transition_levels": [{"charges": "+1/0", "above_valence_band_eV": 0.42, "below_conduction_band_eV": 0.72}]}, "structure": {"cell": {"a": 7.29, "b": 7.202, "c": 15.276, "alpha": 78.32, "beta": 89.96, "gamma": 76.75}, "sites": [["Cu", "2i", 0.0355, 0.3471, 0.3714], ["Cu", "2i", 0.447, 0.732, 0.8628], ["Ti", "2i", 0.2256, 0.4997, 0.4998], ["Ti", "2i", 0.2727, 0.5028, 0.9999], ["P", "2i", 0.0649, 0.2148, 0.1554], ["P", "2i", 0.4636, 0.6578, 0.6478], ["Se", "2i", 0.0088, 0.4596, 0.8848], ["Se", "2i", 0.0616, 0.2289, 0.529], ["Se", "2i", 0.0925, 0.0806, 0.2943], ["Se", "2i", 0.1534, 0.8667, 0.9257], ["Se", "2i", 0.2516, 0.5549, 0.3283], ["Se", "2i", 0.275, 0.4438, 0.6717], ["Se", "2i", 0.3191, 0.1395, 0.0716], ["Se", "2i", 0.4122, 0.8996, 0.7113], ["Se", "2i", 0.4393, 0.7597, 0.4997], ["Se", "2i", 0.4754, 0.612, 0.1003]], "relaxed_in": "r²SCAN+rVV10", "starting_structure": "a guess, made by putting other elements into another crystal's structure, and relaxing or resizing it with learned potentials"}, "ground_state": {"method": "r²SCAN+rVV10", "program": "our DFT code", "energy_above_hull_meV_per_atom": 0, "magnetic_order": "none"}, "notes_on_the_results": {"notes": ["Those differ slightly, which adds to the error of any difference between the runs, and can by itself fail a check.", "VASP then ran DD-RSH-CAM on four of the defect's structures and on the perfect cell, with the atoms held. Those are the states that were stable in r²SCAN or might become so, and the hybrid hasn't tested any other charge. The valence-band top is the perfect cell's highest level, moved by r²SCAN's step from its k-point to the true top, and the gap of 1.1 eV is DD-RSH-CAM's by our DFT code. DD-RSH-CAM's share of exact exchange falls from 100% at short range to 11% at long range, which is the inverse of the crystal's electronic permittivity, and is half way between at 0.4 Å. Where a band edge is made of d levels whose shell isn't full, DD-RSH-CAM's gap can be far too wide: by 1 to 3 eV in the monoxides from MnO to NiO (Liu et al., 2020, J. Phys.: Condens. Matter 32, 015502). In our tests it is 0.7 eV too wide in TiO₂, whose shell is empty, and in LiCoO₂, whose cobalt has no moment, it is 6.5 eV where HSE06 gives 4.2. In our tests DD-RSH-CAM gives Cu₂O its measured gap, but makes those of CuCl, CuBr and CuI 0.5 to 0.8 eV too wide. Our DFT code then ran each of VASP's DD-RSH-CAM supercells again, with its own PAW files, starting from VASP's spins, and sought no other spin. The hybrid's energies and forces, the potentials for its size corrections and the perfect cell's levels are all our DFT code's. VASP's runs give only the shapes and heights of the defect's orbitals, which decide whether a state counts, and the atoms' shares of the spin.", "As the Fermi level rises through the gap, the defect's charge goes from +1 to 0. (+1/0) lies 0.42 eV above the valence-band top and 0.72 eV below the conduction-band bottom. No negative state was found to be stable in the gap (though the crossing (0/−1) lies only 0.33 eV inside the conduction band).", "Counting from the valence-band top, the study from r²SCAN+rVV10's energies, in HSE06's gap of 0.9 eV, has (+1/0) at 0.72 eV; (0/−1) at 0.83 eV. That puts (+1/0) 0.21 eV and (0/−1) 0.10 eV below HSE06's conduction-band bottom. That study's energy at a charge of 0 isn't plain r²SCAN's, whose self-interaction tends to spread a carrier. The trapped electron's energy is taken from its orbital, as calculated in the same structure without that carrier.", "At a charge of +1, it has 2 Se at 1.62 to 1.97 Å. At a charge of 0, with one unpaired electron and 81% of the atoms' spin on two Ti, it has 1 Se at 1.61 Å."]}, "run_times": {"this_property": ["Our DFT code, r²SCAN DFPT permittivity and Born charges with their ground state (32 atoms, 60 k-points, 120-point k-mesh for the density and further k-points of its own for the field's response): 12 min on 32 vCPUs (Intel Xeon).", "Our DFT code, RPA@r²SCAN dielectric matrix at one q-point with its ground state (32 atoms, 2 k-points, 3,186 empty bands, 100 eV screening cutoff): 10 min on 16 vCPUs (Intel Xeon).", "Our DFT code, DD-RSH-CAM single point (32 atoms, 12 k-points): 10 min on 32 vCPUs (Intel Xeon).", "Our DFT code, DD-RSH-CAM's screened stand-in single point with band energies (32 atoms, 12 k-points, bands at 2 k-points): 12 min on 32 vCPUs (Intel Xeon).", "Our DFT code, r²SCAN single point, 2 runs (32 atoms): 12 s (16 k-points) and 31 s (60 k-points) on 16 vCPUs (AMD EPYC).", "Our DFT code, r²SCAN single point with band energies, 3 runs (32 atoms): from 21 s (24 k-points, bands at 4 k-points) to 87 s (36 k-points, bands at 134 k-points) on 16 vCPUs, summing to 2.4 min.", "Our DFT code, HSE06 single point with band energies (32 atoms, 12 k-points, bands at 2 k-points): 5.8 min on 32 vCPUs (Intel Xeon).", "Our DFT code, HSE06 single point (32 atoms, 12 k-points): 4.2 min on 32 vCPUs (Intel Xeon).", "Our DFT code, r²SCAN DFPT permittivity and Born charges with their ground state (32 atoms, 12 k-points): 32 min on 16 vCPUs (AMD EPYC).", "Our DFT code, r²SCAN DFPT Γ-point phonons with their ground state (32 atoms, 12 k-points): 2.6 min on 16 vCPUs (AMD EPYC).", "pydefect, finite-size charge corrections, 21 runs: 2 to 4 s each on 4 vCPUs, summing to 56 s.", "Our DFT code, DD-RSH-CAM single point of a supercell, 3 runs (1 k-point): from 31 min to 39 min (both of those: 97 atoms) on 4 vCPUs (Intel Xeon), summing to 1.7 h.", "Our DFT code, DD-RSH-CAM single point of a supercell, 2 runs (97 atoms, 1 k-point, spin-polarised): 6.3 to 39 min each on 16 vCPUs (Intel Xeon).", "Its runs, timed or not, include those on the perfect crystal, and the semilocal search for the defect's structures."]}}